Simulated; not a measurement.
{"formula": "Hf8Ni21", "space_group": "P-1", "property": "electric field gradients and quadrupole couplings", "method": {"name": "r²SCAN", "program": "our DFT code", "known_error": "In our tests on 74 crystals, 83 quadrupole couplings of various elements lay typically 10% from the measured ones, and within 25% four times in five, though small ones can be far off."}, "notes": ["The gradients are for atoms at rest. Vzz is the tensor's principal value of largest size. A coupling is the size of eQVzz/h, for the isotope's tabulated quadrupole moment Q (Stone, IAEA, INDC(NDS)-0833, 2021). A site's number counts its element's sites in the structure's order.", "Spin–orbit coupling is left out, which can move the gradients at and beside Hf. In our tests it moved some heavy elements' by next to nothing, and Bi's in Bi₂Se₃ by over half."], "caution": "Some of these results are doubtful; see the notes after them.", "values": {"sites": {"Hf1": {"Vzz_1e21_V_per_m2": -8.44, "asymmetry": 0.9, "Vzz_axis": "at 42° to its shortest bond (to Ni)", "isotope": "177Hf", "quadrupole_coupling_size_MHz": 688, "highest_NQR_line_MHz": 135}, "Hf2": {"Vzz_1e21_V_per_m2": -10.3, "asymmetry": 0.76, "Vzz_axis": "at 17° to its shortest bond (to Ni)", "isotope": "177Hf", "quadrupole_coupling_size_MHz": 836, "highest_NQR_line_MHz": 168}, "Hf3": {"Vzz_1e21_V_per_m2": -12.0, "asymmetry": 0.82, "Vzz_axis": "towards a neighbouring Ni", "isotope": "177Hf", "quadrupole_coupling_size_MHz": 975, "highest_NQR_line_MHz": 194}, "Hf4": {"Vzz_1e21_V_per_m2": -11.4, "asymmetry": 0.68, "Vzz_axis": "at 35° to its shortest bond (to Ni)", "isotope": "177Hf", "quadrupole_coupling_size_MHz": 933, "highest_NQR_line_MHz": 190}, "Ni1": {"Vzz_1e21_V_per_m2": 5.19, "asymmetry": 0.98, "isotope": "61Ni", "quadrupole_coupling_size_MHz": 20.3, "highest_NQR_line_MHz": 11.7}, "Ni2": {"Vzz_1e21_V_per_m2": 3.32, "asymmetry": 0.58, "isotope": "61Ni", "quadrupole_coupling_size_MHz": 13.0, "highest_NQR_line_MHz": 6.87}, "Ni3": {"Vzz_1e21_V_per_m2": 2.95, "asymmetry": 0.76, "isotope": "61Ni", "quadrupole_coupling_size_MHz": 11.6, "highest_NQR_line_MHz": 6.32}, "Ni4": {"Vzz_1e21_V_per_m2": 2.72, "asymmetry": 0.69, "isotope": "61Ni", "quadrupole_coupling_size_MHz": 10.6, "highest_NQR_line_MHz": 5.73}, "Ni5": {"Vzz_1e21_V_per_m2": -4.32, "asymmetry": 0.85, "isotope": "61Ni", "quadrupole_coupling_size_MHz": 16.9, "highest_NQR_line_MHz": 9.44}, "Ni6": {"Vzz_1e21_V_per_m2": 4.53, "asymmetry": 0.28, "isotope": "61Ni", "quadrupole_coupling_size_MHz": 17.7, "highest_NQR_line_MHz": 8.98}, "Ni7": {"Vzz_1e21_V_per_m2": -2.29, "asymmetry": 0.88, "isotope": "61Ni", "quadrupole_coupling_size_MHz": 8.97, "highest_NQR_line_MHz": 5.03}, "Ni8": {"Vzz_1e21_V_per_m2": -2.37, "asymmetry": 0.56, "isotope": "61Ni", "quadrupole_coupling_size_MHz": 9.28, "highest_NQR_line_MHz": 4.87}, "Ni9": {"Vzz_1e21_V_per_m2": -2.32, "asymmetry": 0.76, "isotope": "61Ni", "quadrupole_coupling_size_MHz": 9.1, "highest_NQR_line_MHz": 4.97}, "Ni10": {"Vzz_1e21_V_per_m2": 4.78, "asymmetry": 0.52, "isotope": "61Ni", "quadrupole_coupling_size_MHz": 18.7, "highest_NQR_line_MHz": 9.77}, "Ni11": {"Vzz_1e21_V_per_m2": 4.68, "asymmetry": 0.58, "isotope": "61Ni", "quadrupole_coupling_size_MHz": 18.3, "highest_NQR_line_MHz": 9.68}}}, "structure": {"cell": {"a": 6.365, "b": 7.943, "c": 8.456, "alpha": 75.13, "beta": 68.09, "gamma": 75.27}, "sites": [["Hf", "2i", 0.0695, 0.9044, 0.3148], ["Hf", "2i", 0.2481, 0.437, 0.0341], ["Hf", "2i", 0.2468, 0.56, 0.6081], ["Hf", "2i", 0.4325, 0.9629, 0.7534], ["Ni", "1a", 0, 0, 0], ["Ni", "2i", 0.0983, 0.2814, 0.8466], ["Ni", "2i", 0.0981, 0.7589, 0.8475], ["Ni", "2i", 0.1189, 0.5551, 0.3495], ["Ni", "2i", 0.1363, 0.2123, 0.3432], ["Ni", "2i", 0.2875, 0.8867, 0.5301], ["Ni", "2i", 0.3031, 0.2448, 0.5422], ["Ni", "2i", 0.3163, 0.0986, 0.0369], ["Ni", "2i", 0.318, 0.7437, 0.0482], ["Ni", "2i", 0.4841, 0.7077, 0.2747], ["Ni", "2i", 0.4847, 0.3828, 0.2446]], "relaxed_in": "r²SCAN", "starting_structure": "a calculated one from the Materials Project"}, "ground_state": {"method": "r²SCAN", "program": "our DFT code", "energy_above_hull_meV_per_atom": 45, "magnetic_order": "none"}, "notes_on_the_results": {"notes": ["The gradient at Ni1, Ni2, Ni3, Ni4, Ni5, Ni6, Ni7, Ni8, Ni9, Ni10 and Ni11 is less sure than the known error says. In our repeats of gradients over 0.3 × 10²¹ V/m² that passed our other checks, our DFT code's and VASP's sizes differed by over a quarter at 17 of 48 sites of Ni and 12 of 44 of Ir, against 4% of all others.", "At Ni1, Ni2, Ni3, Ni4, Ni5, Ni6, Ni7, Ni8, Ni9, Ni10 and Ni11, a coarser mesh of k-points may change the gradient by up to a quarter, or by 0.04 × 10²¹ V/m² where it is small.", "Where the asymmetry is near 1, Vzz's sign and axis say little."]}, "run_times": {"this_property": ["Our DFT code, r²SCAN single point with electric field gradients, 2 runs (29 atoms): 2.3 min (144 k-points) and 3.3 min (280 k-points) on 16 vCPUs (AMD EPYC)."]}}